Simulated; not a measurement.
{"formula": "SrSn3Se4", "space_group": "Pm", "property": "phonon spectrum", "method": {"name": "harmonic phonons by finite displacements in r²SCAN+rVV10", "program": "The DFT code for the forces and phonopy 4.13 for the dynamical matrices, with our own scripts for the force constants, their interpolation and the sums", "known_error": "In our tests of r²SCAN on insulators without moments, the highest optical frequency at Γ, without any longitudinal shift, was typically 1.3% from the measured one (91 crystals) and the entropy at 298 K 1.2% (62), with nine in ten within about 6 and 4%, but one soft polar mode was 30% too low. Those tests had phonopy's usual interpolation, and not this one, which hasn't been tested against measurement. It's least sure for the softest sound waves, which it can make too stiff or too soft, and so for the displacements, above all in layers, chains or molecules."}, "notes": ["The force constants are from frozen waves at 8 distinct wavevectors, on a superlattice that is at least 8 Å across.", "The LO–TO splitting is from Born charges and ε∞ found by perturbation theory with r²SCAN.", "The optical frequencies at Γ are without the shift of the longitudinal modes.", "On a superlattice under 10 Å across the displacements may be off by 5% or more, since it has few of the long waves on which they rest.", "The sums over the modes are given whether or not the crystal survives to each temperature, and leave out anharmonicity and thermal expansion.", "An instability between the calculated wavevectors could be missed, as could a weak one to a uniform strain.", "The Debye temperature is that of a Debye spectrum with the same mean frequency, and can lie far from the usual one, which rests on the sound waves.", "Wavevectors q are in the reciprocal axes of the conventional cell.", "The values leave out spin–orbit coupling."], "caution": "The crystal's structure or ground state is in some doubt; see the notes after the results.", "values": {"has_imaginary_modes": false, "highest_frequency_cm-1": 205, "optical_frequencies_at_gamma_cm-1": [30, 34, 47, 49, 54, 57, 63, 77, 102, 108, 114, 117, 132, 133, 140, 144, 150, 153, 156, 165, 199], "highest_longitudinal_frequency_at_gamma_cm-1": 205, "frequencies_at_zone_boundary_cm-1": {"q = (0, 0, 1/2)": [15, 18, 23, 26, 47, 50, 50, 53, 58, 63, 78, 98, 108, 117, 125, 132, 139, 144, 146, 150, 154, 157, 190, 204], "q = (1/2, 0, 0)": [23, 51, 54, 56, 58, 61, 64, 79, 86, 92, 102, 112, 120, 124, 142, 142, 145, 148, 153, 160, 169, 173, 178, 196], "q = (1/2, 0, 1/2)": [23, 51, 52, 56, 60, 61, 65, 77, 88, 92, 102, 103, 124, 125, 142, 144, 145, 148, 154, 164, 169, 171, 178, 195], "q = (0, 1/2, 0)": [27, 58, 61, 63, 69, 71, 74, 86, 92, 96, 102, 116, 121, 128, 142, 147, 149, 153, 156, 157, 160, 165, 168, 193], "q = (0, 1/2, 1/2)": [29, 58, 62, 63, 69, 74, 74, 87, 89, 98, 101, 109, 123, 128, 142, 147, 149, 152, 154, 155, 162, 166, 172, 193], "q = (1/2, 1/2, 0)": [37, 49, 50, 54, 57, 65, 66, 76, 76, 82, 93, 93, 112, 116, 117, 124, 126, 132, 140, 142, 161, 162, 162, 188], "q = (1/2, 1/2, 1/2)": [40, 52, 53, 63, 63, 65, 65, 70, 76, 82, 92, 92, 106, 117, 118, 124, 125, 135, 141, 143, 161, 162, 167, 188]}, "dispersion_cm-1": {"(ζ, 0, 0)": {"ζ = 0": [0, 0, 0, 30, 34, 49, 49, 54, 59, 63, 78, 103, 108, 114, 117, 132, 134, 142, 150, 152, 154, 165, 182, 201], "ζ = 1/8*": [16, 21, 26, 37, 46, 49, 51, 59, 62, 71, 77, 100, 111, 114, 122, 130, 134, 146, 148, 154, 160, 167, 182, 200], "ζ = 1/4*": [29, 37, 40, 47, 51, 56, 63, 68, 73, 77, 86, 101, 112, 126, 129, 132, 139, 142, 150, 159, 166, 170, 181, 198], "ζ = 3/8*": [27, 47, 49, 54, 56, 59, 66, 75, 83, 90, 91, 111, 118, 131, 134, 138, 141, 145, 152, 161, 168, 172, 179, 196], "ζ = 1/2": [23, 51, 54, 56, 58, 61, 64, 79, 86, 92, 102, 112, 120, 124, 142, 142, 145, 148, 153, 160, 169, 173, 178, 196]}, "(0, ζ, 0)": {"ζ = 0": [0, 0, 0, 30, 34, 47, 49, 54, 57, 63, 77, 102, 114, 114, 132, 133, 140, 144, 146, 153, 156, 165, 180, 199], "ζ = 1/8*": [18, 20, 35, 43, 46, 50, 54, 58, 65, 70, 77, 95, 106, 126, 132, 138, 142, 144, 151, 153, 155, 165, 180, 198], "ζ = 1/4*": [25, 36, 52, 56, 59, 63, 65, 70, 76, 80, 92, 99, 107, 124, 140, 143, 145, 147, 149, 151, 162, 164, 178, 195], "ζ = 3/8*": [27, 50, 57, 64, 66, 70, 71, 82, 88, 93, 95, 113, 117, 132, 136, 147, 148, 148, 153, 156, 162, 164, 173, 193], "ζ = 1/2": [27, 58, 61, 63, 69, 71, 74, 86, 92, 96, 102, 116, 121, 128, 142, 147, 149, 153, 156, 157, 160, 165, 168, 193]}, "(0, 0, ζ)": {"ζ = 0": [0, 0, 0, 30, 35, 49, 52, 54, 62, 68, 78, 105, 108, 117, 125, 132, 137, 140, 149, 150, 154, 156, 190, 204], "ζ = 1/8*": [5, 6, 12, 30, 34, 49, 52, 54, 61, 68, 77, 104, 108, 117, 125, 132, 138, 140, 149, 150, 154, 156, 190, 204], "ζ = 1/4*": [10, 11, 22, 28, 35, 50, 54, 54, 60, 66, 77, 102, 108, 117, 125, 132, 138, 141, 148, 150, 154, 157, 190, 204], "ζ = 3/8*": [14, 16, 25, 26, 40, 50, 54, 54, 58, 64, 77, 99, 108, 117, 125, 132, 139, 143, 147, 150, 154, 157, 190, 204], "ζ = 1/2": [15, 18, 23, 26, 47, 50, 50, 53, 58, 63, 78, 98, 108, 117, 125, 132, 139, 144, 146, 150, 154, 157, 190, 204]}}, "density_of_states": {"bin_width_cm-1": 20, "percent_of_modes": [0, 6, 14, 17, 11, 7, 13, 18, 9, 5, 0]}, "mean_frequency_cm-1": 108, "mean_frequency_by_element_cm-1": {"Sr": 107, "Sn": 89, "Se": 122}, "debye_temperature_of_the_mean_frequency_K": 206, "widest_gap_cm-1": 0, "zero_point_energy_meV_per_atom": 20.0, "vibrational_free_energy_meV_per_atom": {"50 K": 19, "100 K": 11, "200 K": -18, "298 K": -58, "600 K": -227, "1000 K": -512}, "vibrational_entropy_J_per_K_mol_atoms": {"50 K": 8.0, "100 K": 19.6, "200 K": 34.9, "298 K": 44.5, "600 K": 61.7, "1000 K": 74.4}, "isochoric_heat_capacity_J_per_K_mol_atoms": {"50 K": 12.6, "100 K": 20.1, "200 K": 23.5, "298 K": 24.3, "600 K": 24.8, "1000 K": 24.9}, "isochoric_specific_heat_at_298_K_J_per_g_K": 0.256, "mean_on_site_force_constant_N_per_m": {"Sr": 67, "Sn": 71, "Se": 77}, "rms_displacement_along_one_axis_at_298_K_Å": {"Sr": 0.113, "Sn": 0.139, "Se": 0.113}, "rms_displacement_along_one_axis_at_0_K_Å": {"Sr": 0.046, "Sn": 0.047, "Se": 0.046}, "rms_displacement_by_axis_at_298_K_Å": {"Sr": {"a": 0.105, "b": 0.1, "c": 0.131}, "Sn": {"a": 0.136, "b": 0.125, "c": 0.155}, "Se": {"a": 0.12, "b": 0.105, "c": 0.113}}}, "structure": {"cell": {"a": 4.446, "b": 4.222, "c": 11.818, "beta": 91.96}, "sites": [["Sr", "1a", 0, 0, 0], ["Sn", "1a", 0.2247, 0, 0.5064], ["Sn", "1b", 0.5238, 0.5, 0.7308], ["Sn", "1b", 0.7349, 0.5, 0.2398], ["Se", "1a", 0.3324, 0, 0.2499], ["Se", "1a", 0.9318, 0, 0.7358], ["Se", "1b", 0.4928, 0.5, 0.9598], ["Se", "1b", 0.8277, 0.5, 0.4642]], "relaxed_in": "r²SCAN+rVV10", "starting_structure": "a calculated one from the Open Quantum Materials Database"}, "ground_state": {"method": "r²SCAN+rVV10", "program": "dft", "energy_above_hull_meV_per_atom": 31, "magnetic_order": "none"}, "notes_on_the_results": {"notes": ["For the interpolation, each force constant, apart from the dipoles' part, which is summed by Ewald's method, is shared among its pair's periodic images, with weights that fall as the seventh power of their distance, and the shares are then adjusted to meet Born and Huang's conditions of rotational invariance and zero stress. That leaves the modes at the superlattice's own wavevectors as they were calculated.", "The zone's boundary is listed only where a wave doubles the cell. The softest mode there has 51% of its kinetic energy on Sn and 41% on Se, and moves the atoms mostly along a.", "The spectrum has no gap wider than 6 cm⁻¹.", "The dispersion's lines are in the reciprocal axes of the conventional cell, and run from Γ up to the wave that doubles the primitive cell. A point with * is interpolated, which is least sure for the lowest branches, and can make a real mode imaginary, or an imaginary one real. At ζ = 0 the longitudinal modes have their shift for that direction. On a superlattice under 10 Å across, a low mode with * can be off by half or more, as one was in our test of HfVGe.", "The remaining notes are on the crystal's structure and ground state.", "At its size, the gap in r²SCAN+rVV10 is typically 20 to 40% too narrow, by our tests, and can be under half the real one."]}, "run_times": {"this_property": ["r²SCAN+rVV10 single point, 129 runs: from 12 s (8 atoms, 256 k-points) to 53 s (16 atoms, 128 k-points) on 16 vCPUs (AMD EPYC), summing to 64 min.", "r²SCAN DFPT permittivity and Born charges with their ground state (8 atoms, 196 k-points, 1,050-point k-mesh for the density and further k-points of its own for the field's response): 1.7 min on 16 vCPUs (AMD EPYC).", "phonopy, phonon spectrum and thermal properties from given force constants (8 atoms): 2 s on 4 vCPUs (AMD EPYC).", "phonopy, phonon spectrum and thermal properties from given force constants (8 atoms): 10 s on 1 vCPU (Intel Xeon).", "phonopy, phonon density of states from given force constants (8 atoms): 3 s on 1 vCPU (Intel Xeon).", "phonopy, phonon dispersion from given force constants (8 atoms): 1 s on 1 vCPU (Intel Xeon).", "Together these used 18 vCPU-hours."]}}